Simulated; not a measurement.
{"formula": "Ca3Zn4P2", "space_group": "P-62m", "property": "plasma frequency and Fermi velocity", "method": {"name": "r²SCAN", "program": "The DFT code and BoltzTraP2 26.3.1", "known_error": "In our tests on 28 metals, its plasma frequencies missed the measured ones by 13% in the median and were mostly too high, most of all in the magnets Fe and FeSn, at 1.7 and 2.6 times the measured."}, "notes": ["BoltzTraP2 interpolated the bands from 252 irreducible k-points. The sums over the Fermi surface are at 300 K, without spin–orbit coupling. The plasma frequency is Drude's, unscreened. All electrons are taken to have one mean free path λ, which isn't calculated. Correlations that make electrons heavier are left out."], "values": {"plasma_frequency_eV": 2.97, "rms_fermi_velocity_1e5_m_per_s": 6.61, "resistivity_times_mean_free_path_1e-16_ohm_m2": 38.3, "lowest_plasma_frequency_eV": 1.86, "highest_plasma_frequency_eV": 4.42, "resistivity_times_mean_free_path_along_best_axis_1e-16_ohm_m2": 17.9, "resistivity_times_mean_free_path_along_worst_axis_1e-16_ohm_m2": 89.3}, "structure": {"cell": {"a": 6.955, "c": 4.135}, "sites": [["Ca", "3f", 0.4269, 0, 0], ["Zn", "1a", 0, 0, 0], ["Zn", "3g", 0.7674, 0, 0.5], ["P", "2d", "1/3", "2/3", 0.5]], "relaxed_in": "r²SCAN", "starting_structure": "a calculated one from the Open Quantum Materials Database"}, "ground_state": {"method": "r²SCAN", "program": "dft", "energy_above_hull_meV_per_atom": 73, "magnetic_order": "none"}, "notes_on_the_results": {"notes": ["The plasma frequency is 1.86 eV in the ab plane and 4.42 along c, with a root mean square of 2.97. On their own k-mesh, these sums have 0.15 states per eV and atom at the Fermi level.", "The resistivity times λ is 89.3 × 10⁻¹⁶ Ω m² in the ab plane and 17.9 along c, with a harmonic mean of 38.3."]}, "run_times": {"this_property": ["r²SCAN single point with band energies (9 atoms, 360 k-points, bands at 48 k-points): 18 s on 4 vCPUs (AMD EPYC).", "r²SCAN single point with band energies, 4 runs (9 atoms, 360 k-points): from 10 s (bands at 252 k-points) to 14 s (bands at 320 k-points) on 16 vCPUs, summing to 49 s.", "BoltzTraP2, band interpolation and Boltzmann transport, 3 runs (9 atoms, 5 bands): from 5 s (48 irreducible k-points) to 5 s (252 irreducible k-points) on 4 vCPUs (AMD EPYC), summing to 15 s.", "Together these used 15 vCPU-minutes."]}}